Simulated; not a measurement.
{"formula": "TiS", "space_group": "P6_3/mmc", "property": "vacancy", "of": {"defect": "Ti vacancy", "charge": 0}, "method": {"name": "r²SCAN supercell, relaxed in a fixed cell", "program": "dft", "known_error": "In 25 pure metals the vacancy's energy was 0.3 eV from the measured one on average and up to 1.1 eV off; no alloy or metallic compound was checked, and of magnetic compounds only two oxides, whose O vacancies were 0.3 and 0.9 eV too high."}, "notes": ["Those differ slightly, which adds to the error of any difference between the runs, and can by itself fail a check.", "The remaining notes are on the crystal's structure and ground state.", "A real form can lie above another if it is made at high pressure or temperature. DFT can also misrank two forms, as r²SCAN puts rutile above anatase, and hcp Co above bcc."], "values": {"formation_energy_with_its_atom_put_in_its_element_eV": null, "element_as": null, "change_of_net_moment_muB": null}, "structure": {"cell": {"a": 3.266, "c": 6.418}, "sites": [["Ti", "2a", 0, 0, 0], ["S", "2c", "1/3", "2/3", 0.25]], "relaxed_in": "r²SCAN", "starting_structure": "a measured one from the Crystallography Open Database"}, "ground_state": {"method": "r²SCAN", "program": "dft", "energy_above_hull_meV_per_atom": 65, "magnetic_order": "none"}, "notes_on_the_results": {"notes": ["Its energy isn't settled. It changes the moments of atoms over 5.2 Å away by up to 0.6 μB, so either its own holes or electrons have settled far from it, or the whole supercell has turned magnetic. In a supercell of 72 atoms that repeats every 9.8 Å, the calculation gave 1.35 eV for the vacancy, against ω-Ti (space group P6/mmm, lower in r²SCAN than its usual form). The cell's net moment changed by 2.47 μB. A lone vacancy's energy in this crystal may be very different, so nothing here counts as a value. A learned potential (PET-OMat) gave DFT its first guess.", "The remaining notes are on the crystal's structure and ground state.", "The crystal lies 65 meV per atom above another structure of this formula, one from the Materials Project in space group P-6m2."]}, "run_times": {"this_property": ["The learned potential PET-OMat, relaxations of a supercell with a vacancy (71 atoms, 1 defect position): 27 s on 16 vCPUs (AMD EPYC).", "r²SCAN relaxation in a fixed cell, 3 runs (3×3×3 k-mesh): from 32 s (72 atoms, 4 steps) to 70 s (71 atoms, spin-polarised, 4 steps) on 16 vCPUs (AMD EPYC), summing to 2.4 min.", "r²SCAN single point, 3 runs (71 atoms, spin-polarised): from 85 s (3×3×3 k-mesh) to 3.9 min (180 k-points) on 16 vCPUs, summing to 6.8 min.", "r²SCAN single point, 2 runs (4 atoms): 5 s (486 k-points) and 9 s (3,240 k-points) on 4 vCPUs (AMD EPYC).", "r²SCAN single point, with its SCF unconverged (71 atoms, 3×3×3 k-mesh, spin-polarised): 36 min on 16 vCPUs (AMD EPYC).", "r²SCAN single point (71 atoms, 3×3×3 k-mesh, spin-polarised): 59 min on 32 vCPUs (Intel Xeon).", "Together these used 44 vCPU-hours.", "Its runs, timed or not, include those on the perfect crystal, but not any shared ones behind its element's energy."]}}